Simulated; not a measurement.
{"formula": "Zr3Pd2ZnAl3", "space_group": "P-62m", "property": "plasma frequency and Fermi velocity", "method": {"name": "r²SCAN", "program": "The DFT code and BoltzTraP2 26.3.1", "known_error": "In our tests on 28 metals, its plasma frequencies missed the measured ones by 13% in the median and were mostly too high, most of all in the magnets Fe and FeSn, at 1.7 and 2.6 times the measured."}, "notes": ["BoltzTraP2 interpolated the bands from 740 irreducible k-points. The sums over the Fermi surface are at 300 K, without spin–orbit coupling. The plasma frequency is Drude's, unscreened. All electrons are taken to have one mean free path λ, which isn't calculated. Correlations that make electrons heavier are left out."], "structure": {"cell": {"a": 7.348, "c": 3.388}, "sites": [["Zr", "3f", 0.3851, 0, 0], ["Pd", "2d", "1/3", "2/3", 0.5], ["Zn", "1a", 0, 0, 0], ["Al", "3g", 0.7283, 0, 0.5]], "relaxed_in": "r²SCAN", "starting_structure": "a calculated one from the Alexandria database"}, "values": {"plasma_frequency_eV": 3.12, "rms_fermi_velocity_1e5_m_per_s": 3.41, "resistivity_times_mean_free_path_1e-16_ohm_m2": 18.1, "lowest_plasma_frequency_eV": 2.81, "highest_plasma_frequency_eV": 3.67, "resistivity_times_mean_free_path_along_best_axis_1e-16_ohm_m2": 14.0, "resistivity_times_mean_free_path_along_worst_axis_1e-16_ohm_m2": 21.2}, "ground_state": {"method": "r²SCAN", "program": "dft", "energy_above_hull_meV_per_atom": 95, "magnetic_order": "none"}, "notes_on_the_results": {"notes": ["The plasma frequency is 2.81 eV in the ab plane and 3.67 along c, with a root mean square of 3.12. On their own k-mesh, these sums have 0.56 states per eV and atom at the Fermi level.", "The resistivity times λ is 21.2 × 10⁻¹⁶ Ω m² in the ab plane and 14.0 along c, with a harmonic mean of 18.1."]}, "run_times": {"this_property": ["r²SCAN single point with band energies, 2 runs (9 atoms, 324 k-points): 20 s (bands at 64 k-points) and 27 s (bands at 120 k-points) on 4 vCPUs (AMD EPYC).", "r²SCAN single point with band energies, 5 runs (9 atoms, 324 k-points): from 12 s (bands at 294 k-points) to 36 s (bands at 320 k-points) on 16 vCPUs (AMD EPYC), summing to 94 s.", "BoltzTraP2, band interpolation and Boltzmann transport, 4 runs (9 atoms, 6 bands): from 3 s (64 irreducible k-points) to 8 s (740 irreducible k-points) on 4 vCPUs (AMD EPYC), summing to 17 s.", "Together these used 29 vCPU-minutes."]}}